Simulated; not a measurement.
{"formula": "BaSrCaZn", "space_group": "P4mm", "property": "Bader charges", "method": {"name": "r²SCAN, with Bader's analysis of the density", "program": "our DFT code", "known_error": "In our tests on over 100 crystals, our DFT code's and VASP's mean charges of an element differed by 0.01 e in the median, and by about 0.3 e at most, in perchlorates, where our DFT code's match a calculation with all the electrons."}, "notes": ["A Bader charge is not an oxidation state: in a salt it's usually smaller, and in an alloy it also counts how the atoms share the space.", "Our own script averages the atoms' charges, and gives any maximum of the density on a bond between two like atoms of a non-metal or metalloid to those atoms.", "Electrons between the atoms, as in an electride, count as an atom's unless the density has a maximum there."], "caution": "The crystal's structure or ground state is in some doubt; see the notes after the results.", "values": {"mean_charges_e": {"Ba": 0.19, "Sr": 0.91, "Ca": 0.73, "Zn": -1.82}, "mean_basin_volumes_Å3": {"Ba": 52.8, "Sr": 32.1, "Ca": 30.0, "Zn": 47.3}}, "structure": {"cell": {"a": 3.911, "c": 10.608}, "sites": [["Ba", "1a", 0, 0, 0], ["Sr", "1b", 0.5, 0.5, 0.3443], ["Ca", "1b", 0.5, 0.5, 0.6848], ["Zn", "1a", 0, 0, 0.5298]], "relaxed_in": "r²SCAN", "starting_structure": "a calculated one from the Alexandria database"}, "ground_state": {"method": "r²SCAN", "program": "our DFT code", "energy_above_hull_meV_per_atom": 62, "magnetic_order": "antiferromagnetic"}, "notes_on_the_results": {"notes": ["The remaining notes are on the crystal's structure and ground state.", "Only some starts reach its moments, and DFT often gives such a metal moments that the real one lacks, so this one's may not be real."]}, "run_times": {"this_property": ["Our DFT code, r²SCAN single point with Bader charges, 2 runs (8 atoms, 800 k-points, spin-polarised): 2.2 to 2.4 min each on 16 vCPUs (AMD EPYC)."]}}